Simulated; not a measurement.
{"material": "amorphous P₀.₇Lu₀.₃O₂.₂ on GaN", "family": "amorphous insulators on GaN and silicon carbide", "design": {"channel": "GaN", "host": "P", "guest": "Lu", "share": 0.3, "nitrogen": 0}, "what": "one periodic stack of amorphous P₀.₇Lu₀.₃O₂.₂ and GaN(0001), with two interfaces", "formula": "Ga120Lu11H18N120O88P25", "method": "Quenched from the melt with the learned potential PET-MAD, and partly relaxed in r²SCAN with the channel's inner planes held. The barriers use this stack's line-up, HSE06 edges for the channel, and dielectric-dependent PBE0 edges for the vibrating glass. The channel is two mirrored halves, whose backs are capped with hydrogen and face each other across a gap.", "check_against_measurements": {"summary": "Barriers for holes were compared with 18 photoemission values from three groups, mostly of simple oxides on GaN. A change of insulator within one group's values was 0.63 eV off, against 1.03 eV for predicting no change, but among the metal oxides alone it was hardly better than predicting no change. Barriers for electrons failed the same check (1.6 eV off, no better than no change), and oxynitrides, the interface's own dipole and the other properties are unchecked.", "properties": {"barrier for holes": {"bar": "missed, with an error in a change of 0.63 eV, where 0.5 was allowed and predicting no change gives 1.03", "least_change_taken_as_resolved": "0.65 eV"}}, "failed": {"barrier for electrons": "an error in a change of 1.63 eV, against a bar of 0.50 and 1.60 for predicting no change"}}, "known_limit": "Against 12 measured cases on GaN and SiC, ten of this method's conduction edges were within about 0.8 eV, as often high as low. MgO's was about 3 eV too low, and that of an oxide of Al and Ti 1.5 eV too high. So a change in the barrier for electrons between insulators was no better than predicting none.", "caveats": ["By our own rule, a cell is partly crystallised if its cations' strongest Bragg peak is over half a perfect crystal's. Glassy ones have 0.15 to 0.4 of it, and some lie between.", "The hybrid's gaps of these glasses can miss those of real films by about 2 eV either way. Silica's is 9.9 eV against a measured 8.9 (Afanas'ev and Stesmans, 2000), and MgO's barriers on GaN are 2.3 eV for holes and 0.1 for electrons, against a measured 1.2 and 2.8 (Supardan and colleagues, 2019)."], "quench_ps": 13.8, "partly_crystallised": false, "strongest_bragg_peak_of_the_cations": 0.304, "barriers_ev": {"electrons": 5.022, "holes": 0.991}, "r2scan_gap_at_one_k_point_ev": 0.554, "largest_force_left_ev_angstrom": 1.059, "structure_from_learned_potential": {"lattice_angstrom": [[9.567, 5.524, 0.0], [-9.567, 5.524, 0.0], [0.0, 0.0, 47.691]], "sites_fractional": [["Ga", 0.0005, 0.5014, 0.5884], ["Ga", 0.168, 0.8353, 0.5823], ["Ga", 0.0026, 0.0074, 0.5869], ["Ga", 0.171, 0.3361, 0.5869], ["Ga", 0.33, 0.6658, 0.5892], ["Ga", 0.3357, 0.1732, 0.5879], ["Ga", 0.4989, 0.4999, 0.5859], ["Ga", 0.667, 0.8334, 0.5872], ["Ga", 0.5099, 0.0085, 0.5899], ["Ga", 0.6678, 0.3336, 0.5868], ["Ga", 0.831, 0.6685, 0.588], ["Ga", 0.834, 0.1694, 0.5858], ["N", 0.1665, 0.6688, 0.5741], ["N", 0.3373, 0.0036, 0.577], ["N", 0.169, 0.1684, 0.5734], ["N", 0.3344, 0.5056, 0.5737], ["N", 0.4986, 0.8352, 0.5769], ["N", 0.5029, 0.3344, 0.5736], ["N", 0.6662, 0.667, 0.574], ["N", 0.8327, 0.0002, 0.5743], ["N", 0.6673, 0.1682, 0.5726], ["N", 0.8354, 0.5046, 0.5755], ["N", 0.0007, 0.8364, 0.5754], ["N", 0.0039, 0.3369, 0.5748], ["Ga", 0.1668, 0.6653, 0.533], ["Ga", 0.3361, 0.0024, 0.5338], ["Ga", 0.1673, 0.1672, 0.5332], ["Ga", 0.3334, 0.5009, 0.5333], ["Ga", 0.4995, 0.8336, 0.5346], ["Ga", 0.5007, 0.3335, 0.5332], ["Ga", 0.6662, 0.6664, 0.5333], ["Ga", 0.8329, 0.0, 0.5334], ["Ga", 0.6665, 0.1667, 0.5329], ["Ga", 0.8336, 0.5004, 0.534], ["Ga", 0.9987, 0.8336, 0.5332], ["Ga", 0.0009, 0.3339, 0.5337], ["N", 0.0, 0.5, 0.5204], ["N", 0.1667, 0.8333, 0.5204], ["N", 0.0, 0.0, 0.5204], ["N", 0.1667, 0.3333, 0.5204], ["N", 0.3333, 0.6667, 0.5204], ["N", 0.3333, 0.1667, 0.5204], ["N", 0.5, 0.5, 0.5204], ["N", 0.6667, 0.8333, 0.5204], ["N", 0.5, 0.0, 0.5204], ["N", 0.6667, 0.3333, 0.5204], ["N", 0.8333, 0.6667, 0.5204], ["N", 0.8333, 0.1667, 0.5204], ["Ga", 0.0, 0.5, 0.4794], ["Ga", 0.1667, 0.8333, 0.4794], ["Ga", 0.0, 0.0, 0.4794], ["Ga", 0.1667, 0.3333, 0.4794], ["Ga", 0.3333, 0.6667, 0.4794], ["Ga", 0.3333, 0.1667, 0.4794], ["Ga", 0.5, 0.5, 0.4794], ["Ga", 0.6667, 0.8333, 0.4794], ["Ga", 0.5, 0.0, 0.4794], ["Ga", 0.6667, 0.3333, 0.4794], ["Ga", 0.8333, 0.6667, 0.4794], ["Ga", 0.8333, 0.1667, 0.4794], ["N", 0.1667, 0.6667, 0.466], ["N", 0.3333, 1.0, 0.466], ["N", 0.1667, 0.1667, 0.466], ["N", 0.3333, 0.5, 0.466], ["N", 0.5, 0.8333, 0.466], ["N", 0.5, 0.3333, 0.466], ["N", 0.6667, 0.6667, 0.466], ["N", 0.8333, 1.0, 0.466], ["N", 0.6667, 0.1667, 0.466], ["N", 0.8333, 0.5, 0.466], ["N", 0.0, 0.8333, 0.466], ["N", 1.0, 0.3333, 0.466], ["Ga", 0.1667, 0.6667, 0.4249], ["Ga", 0.3333, 1.0, 0.4249], ["Ga", 0.1667, 0.1667, 0.4249], ["Ga", 0.3333, 0.5, 0.4249], ["Ga", 0.5, 0.8333, 0.4249], ["Ga", 0.5, 0.3333, 0.4249], ["Ga", 0.6667, 0.6667, 0.4249], ["Ga", 0.8333, 1.0, 0.4249], ["Ga", 0.6667, 0.1667, 0.4249], ["Ga", 0.8333, 0.5, 0.4249], ["Ga", 0.0, 0.8333, 0.4249], ["Ga", 1.0, 0.3333, 0.4249], ["N", 0.0, 0.5, 0.4115], ["N", 0.1667, 0.8333, 0.4115], ["N", 0.0, 0.0, 0.4115], ["N", 0.1667, 0.3333, 0.4115], ["N", 0.3333, 0.6667, 0.4115], ["N", 0.3333, 0.1667, 0.4115], ["N", 0.5, 0.5, 0.4115], ["N", 0.6667, 0.8333, 0.4115], ["N", 0.5, 0.0, 0.4115], ["N", 0.6667, 0.3333, 0.4115], ["N", 0.8333, 0.6667, 0.4115], ["N", 0.8333, 0.1667, 0.4115], ["Ga", 0.0, 0.5, 0.3705], ["Ga", 0.1667, 0.8333, 0.3705], ["Ga", 0.0, 0.0, 0.3705], ["Ga", 0.1667, 0.3333, 0.3705], ["Ga", 0.3333, 0.6667, 0.3705], ["Ga", 0.3333, 0.1667, 0.3705], ["Ga", 0.5, 0.5, 0.3705], ["Ga", 0.6667, 0.8333, 0.3705], ["Ga", 0.5, 0.0, 0.3705], ["Ga", 0.6667, 0.3333, 0.3705], ["Ga", 0.8333, 0.6667, 0.3705], ["Ga", 0.8333, 0.1667, 0.3705], ["N", 0.1667, 0.6667, 0.3571], ["N", 0.3333, 1.0, 0.3571], ["N", 0.1667, 0.1667, 0.3571], ["N", 0.3333, 0.5, 0.3571], ["N", 0.5, 0.8333, 0.3571], ["N", 0.5, 0.3333, 0.3571], ["N", 0.6667, 0.6667, 0.3571], ["N", 0.8333, 1.0, 0.3571], ["N", 0.6667, 0.1667, 0.3571], ["N", 0.8333, 0.5, 0.3571], ["N", 0.0, 0.8333, 0.3571], ["N", 1.0, 0.3333, 0.3571], ["H", 0.3333, 1.0, 0.3357], ["H", 0.1667, 0.1667, 0.3357], ["H", 0.3333, 0.5, 0.3357], ["H", 0.5, 0.8333, 0.3357], ["H", 0.6667, 0.6667, 0.3357], ["H", 0.6667, 0.1667, 0.3357], ["H", 0.8333, 0.5, 0.3357], ["H", 0.0, 0.8333, 0.3357], ["H", 1.0, 0.3333, 0.3357], ["Ga", 0.0001, 0.4979, 0.0018], ["Ga", 0.1854, 0.839, 0.9999], ["Ga", 0.0006, 0.9952, 0.9991], ["Ga", 0.1657, 0.3343, 0.0063], ["Ga", 0.3411, 0.6757, 0.996], ["Ga", 0.3385, 0.1754, 0.0021], ["Ga", 0.5062, 0.5033, 0.0015], ["Ga", 0.6719, 0.8346, 0.0002], ["Ga", 0.4811, 0.9885, 0.9997], ["Ga", 0.6647, 0.3288, 0.0021], ["Ga", 0.8399, 0.6624, 0.0009], ["Ga", 0.8228, 0.1599, 0.9949], ["N", 0.1716, 0.6643, 0.0128], ["N", 0.3328, 0.0112, 0.016], ["N", 0.1649, 0.166, 0.0128], ["N", 0.3351, 0.5034, 0.0119], ["N", 0.5036, 0.8335, 0.0129], ["N", 0.5032, 0.3383, 0.0159], ["N", 0.6744, 0.6692, 0.0133], ["N", 0.8372, 0.0021, 0.012], ["N", 0.6571, 0.1565, 0.0124], ["N", 0.8324, 0.4933, 0.0149], ["N", 0.0097, 0.8326, 0.0123], ["N", 0.9943, 0.3265, 0.0124], ["Ga", 0.1683, 0.6669, 0.054], ["Ga", 0.3338, 0.0013, 0.0557], ["Ga", 0.1663, 0.1647, 0.055], ["Ga", 0.3351, 0.5027, 0.0545], ["Ga", 0.5004, 0.8335, 0.054], ["Ga", 0.5007, 0.3338, 0.0556], ["Ga", 0.6683, 0.6675, 0.0545], ["Ga", 0.8338, 0.0011, 0.0535], ["Ga", 0.6652, 0.1644, 0.0536], ["Ga", 0.8327, 0.499, 0.0552], ["Ga", 0.002, 0.8334, 0.0539], ["Ga", 0.9967, 0.3315, 0.0546], ["N", 0.0, 0.5, 0.0679], ["N", 0.1667, 0.8333, 0.0679], ["N", 0.0, 0.0, 0.0679], ["N", 0.1667, 0.3333, 0.0679], ["N", 0.3333, 0.6667, 0.0679], ["N", 0.3333, 0.1667, 0.0679], ["N", 0.5, 0.5, 0.0679], ["N", 0.6667, 0.8333, 0.0679], ["N", 0.5, 0.0, 0.0679], ["N", 0.6667, 0.3333, 0.0679], ["N", 0.8333, 0.6667, 0.0679], ["N", 0.8333, 0.1667, 0.0679], ["Ga", 0.0, 0.5, 0.1089], ["Ga", 0.1667, 0.8333, 0.1089], ["Ga", 0.0, 0.0, 0.1089], ["Ga", 0.1667, 0.3333, 0.1089], ["Ga", 0.3333, 0.6667, 0.1089], ["Ga", 0.3333, 0.1667, 0.1089], ["Ga", 0.5, 0.5, 0.1089], ["Ga", 0.6667, 0.8333, 0.1089], ["Ga", 0.5, 0.0, 0.1089], ["Ga", 0.6667, 0.3333, 0.1089], ["Ga", 0.8333, 0.6667, 0.1089], ["Ga", 0.8333, 0.1667, 0.1089], ["N", 0.1667, 0.6667, 0.1223], ["N", 0.3333, 1.0, 0.1223], ["N", 0.1667, 0.1667, 0.1223], ["N", 0.3333, 0.5, 0.1223], ["N", 0.5, 0.8333, 0.1223], ["N", 0.5, 0.3333, 0.1223], ["N", 0.6667, 0.6667, 0.1223], ["N", 0.8333, 1.0, 0.1223], ["N", 0.6667, 0.1667, 0.1223], ["N", 0.8333, 0.5, 0.1223], ["N", 0.0, 0.8333, 0.1223], ["N", 1.0, 0.3333, 0.1223], ["Ga", 0.1667, 0.6667, 0.1634], ["Ga", 0.3333, 1.0, 0.1634], ["Ga", 0.1667, 0.1667, 0.1634], ["Ga", 0.3333, 0.5, 0.1634], ["Ga", 0.5, 0.8333, 0.1634], ["Ga", 0.5, 0.3333, 0.1634], ["Ga", 0.6667, 0.6667, 0.1634], ["Ga", 0.8333, 1.0, 0.1634], ["Ga", 0.6667, 0.1667, 0.1634], ["Ga", 0.8333, 0.5, 0.1634], ["Ga", 0.0, 0.8333, 0.1634], ["Ga", 1.0, 0.3333, 0.1634], ["N", 0.0, 0.5, 0.1768], ["N", 0.1667, 0.8333, 0.1768], ["N", 0.0, 0.0, 0.1768], ["N", 0.1667, 0.3333, 0.1768], ["N", 0.3333, 0.6667, 0.1768], ["N", 0.3333, 0.1667, 0.1768], ["N", 0.5, 0.5, 0.1768], ["N", 0.6667, 0.8333, 0.1768], ["N", 0.5, 0.0, 0.1768], ["N", 0.6667, 0.3333, 0.1768], ["N", 0.8333, 0.6667, 0.1768], ["N", 0.8333, 0.1667, 0.1768], ["Ga", 0.0, 0.5, 0.2178], ["Ga", 0.1667, 0.8333, 0.2178], ["Ga", 0.0, 0.0, 0.2178], ["Ga", 0.1667, 0.3333, 0.2178], ["Ga", 0.3333, 0.6667, 0.2178], ["Ga", 0.3333, 0.1667, 0.2178], ["Ga", 0.5, 0.5, 0.2178], ["Ga", 0.6667, 0.8333, 0.2178], ["Ga", 0.5, 0.0, 0.2178], ["Ga", 0.6667, 0.3333, 0.2178], ["Ga", 0.8333, 0.6667, 0.2178], ["Ga", 0.8333, 0.1667, 0.2178], ["N", 0.1667, 0.6667, 0.2313], ["N", 0.3333, 1.0, 0.2313], ["N", 0.1667, 0.1667, 0.2313], ["N", 0.3333, 0.5, 0.2313], ["N", 0.5, 0.8333, 0.2313], ["N", 0.5, 0.3333, 0.2313], ["N", 0.6667, 0.6667, 0.2313], ["N", 0.8333, 1.0, 0.2313], ["N", 0.6667, 0.1667, 0.2313], ["N", 0.8333, 0.5, 0.2313], ["N", 0.0, 0.8333, 0.2313], ["N", 1.0, 0.3333, 0.2313], ["H", 0.3333, 1.0, 0.2526], ["H", 0.1667, 0.1667, 0.2526], ["H", 0.3333, 0.5, 0.2526], ["H", 0.5, 0.8333, 0.2526], ["H", 0.6667, 0.6667, 0.2526], ["H", 0.6667, 0.1667, 0.2526], ["H", 0.8333, 0.5, 0.2526], ["H", 0.0, 0.8333, 0.2526], ["H", 1.0, 0.3333, 0.2526], ["O", 0.4693, 0.108, 0.9209], ["O", 0.2865, 0.645, 0.6268], ["P", 0.4186, 0.9266, 0.8634], ["O", 0.999, 0.6372, 0.7987], ["O", 0.0165, 0.7334, 0.7075], ["P", 0.0641, 0.2826, 0.7896], ["P", 0.6676, 0.643, 0.6997], ["O", 0.8665, 0.6351, 0.9641], ["O", 0.4287, 0.7277, 0.6847], ["O", 0.2401, 0.0169, 0.7288], ["P", 0.0336, 0.9646, 0.9309], ["O", 0.3418, 0.2075, 0.6258], ["O", 0.6054, 0.7314, 0.8643], ["O", 0.3153, 0.9421, 0.8809], ["P", 0.3418, 0.3413, 0.6363], ["P", 0.5732, 0.6211, 0.8898], ["Lu", 0.4873, 0.9321, 0.7956], ["P", 0.7522, 0.762, 0.6438], ["O", 0.4028, 0.6628, 0.9587], ["O", 0.473, 0.4712, 0.6237], ["O", 0.1599, 0.7451, 0.654], ["O", 0.5108, 0.3508, 0.9217], ["O", 0.1998, 0.514, 0.8642], ["O", 0.5657, 0.7062, 0.9159], ["O", 0.7814, 0.1306, 0.825], ["O", 0.8564, 0.6081, 0.7483], ["Lu", 0.7661, 0.9554, 0.7402], ["O", 0.6876, 0.2596, 0.7951], ["P", 0.5084, 0.2328, 0.8999], ["O", 0.8924, 0.2105, 0.7263], ["O", 0.2093, 0.0884, 0.7772], ["O", 0.7859, 0.8347, 0.7682], ["O", 0.8174, 0.1843, 0.6234], ["O", 0.7619, 0.5746, 0.699], ["P", 0.4479, 0.8548, 0.701], ["O", 0.9636, 0.1412, 0.6673], ["O", 0.275, 0.6915, 0.9049], ["O", 0.6662, 0.8137, 0.9613], ["O", 0.1275, 0.3162, 0.7071], ["O", 0.0103, 0.0377, 0.6243], ["O", 0.6832, 0.3158, 0.6247], ["P", 0.2529, 0.9952, 0.7592], ["O", 0.4673, 0.0025, 0.8356], ["P", 0.5359, 0.7703, 0.9434], ["Lu", 0.9333, 0.3206, 0.6862], ["Lu", 0.6845, 0.1265, 0.921], ["O", 0.7366, 0.7863, 0.7112], ["O", 0.3184, 0.7844, 0.7248], ["O", 0.3653, 0.2212, 0.9641], ["O", 0.7074, 0.6726, 0.8216], ["O", 0.0856, 0.661, 0.8711], ["P", 0.1549, 0.6118, 0.6449], ["O", 0.6593, 0.2741, 0.8935], ["O", 0.1679, 0.6337, 0.7632], ["O", 0.1154, 0.0228, 0.6695], ["P", 0.8944, 0.5981, 0.7185], ["O", 0.5255, 0.4827, 0.9633], ["O", 0.6723, 0.8125, 0.6258], ["O", 0.1161, 0.3058, 0.7583], ["O", 0.5272, 0.897, 0.934], ["P", 0.9742, 0.1133, 0.8869], ["O", 0.0018, 0.5017, 0.9634], ["O", 0.8419, 0.1271, 0.8922], ["O", 0.4012, 0.9429, 0.6852], ["O", 0.2652, 0.792, 0.8045], ["P", 0.0357, 0.2194, 0.7304], ["O", 0.3428, 0.3529, 0.6673], ["Lu", 0.7234, 0.9775, 0.8553], ["P", 0.3145, 0.6805, 0.7485], ["O", 0.0183, 0.1251, 0.7955], ["O", 0.4163, 0.2291, 0.877], ["O", 0.7064, 0.0577, 0.7759], ["O", 0.5557, 0.965, 0.8798], ["O", 0.1325, 0.8382, 0.7667], ["O", 0.3442, 0.7641, 0.8556], ["O", 0.0945, 0.2407, 0.8746], ["P", 0.122, 0.068, 0.8059], ["O", 0.3918, 0.0185, 0.7686], ["O", 0.9287, 0.8369, 0.9148], ["O", 0.025, 0.0916, 0.9164], ["O", 0.6992, 0.6046, 0.8903], ["O", 0.9882, 0.9717, 0.961], ["O", 0.5838, 0.9326, 0.7164], ["P", 0.2173, 0.6487, 0.8754], ["O", 0.141, 0.5106, 0.6688], ["O", 0.2183, 0.1681, 0.827], ["O", 0.555, 0.0536, 0.6277], ["O", 0.0766, 0.7181, 0.9336], ["Lu", 0.2777, 0.3781, 0.8517], ["O", 0.6282, 0.3204, 0.9636], ["P", 0.6912, 0.1893, 0.6371], ["O", 0.6511, 0.6549, 0.6653], ["Lu", 0.3004, 0.8828, 0.9261], ["O", 0.3011, 0.5537, 0.735], ["O", 0.8636, 0.5042, 0.9215], ["O", 0.4346, 0.4974, 0.8843], ["Lu", 0.8558, 0.7257, 0.7877], ["O", 0.5234, 0.539, 0.7084], ["O", 0.9278, 0.2892, 0.7869], ["P", 0.5071, 0.3418, 0.9538], ["P", 0.1396, 0.7218, 0.7867], ["O", 0.4368, 0.7587, 0.7674], ["O", 0.2091, 0.3388, 0.6243], ["O", 0.9095, 0.4741, 0.7094], ["Lu", 0.3243, 0.505, 0.6929], ["O", 0.1695, 0.3819, 0.8091], ["O", 0.7238, 0.2122, 0.6678], ["O", 0.0271, 0.9157, 0.8104], ["O", 0.7883, 0.1591, 0.9586], ["Lu", 0.1903, 0.9001, 0.6895], ["P", 0.7659, 0.1849, 0.7964], ["P", 0.5828, 0.6859, 0.8302], ["O", 0.0039, 0.0713, 0.7329], ["Lu", 0.919, 0.6664, 0.8927], ["O", 0.3289, 0.8736, 0.9727], ["P", 0.9526, 0.5874, 0.9464], ["P", 0.9985, 0.0363, 0.6565], ["O", 0.8617, 0.8823, 0.6621], ["O", 0.4457, 0.5552, 0.8268], ["O", 0.8226, 0.6987, 0.6263], ["O", 0.5954, 0.8248, 0.8203], ["O", 0.0212, 0.5232, 0.6264], ["O", 0.9165, 0.9861, 0.8675], ["O", 0.1809, 0.9937, 0.9291]]}, "structure_after_r2scan": {"lattice_angstrom": [[9.567, 5.524, 0.0], [-9.567, 5.524, 0.0], [0.0, 0.0, 47.691]], "sites_fractional": [["Ga", 0.999, 0.5009, 0.5885], ["Ga", 0.1666, 0.8348, 0.5839], ["Ga", 0.0009, 0.0074, 0.5873], ["Ga", 0.1688, 0.3356, 0.5874], ["Ga", 0.3285, 0.6653, 0.5894], ["Ga", 0.3343, 0.1737, 0.5888], ["Ga", 0.4969, 0.4998, 0.5863], ["Ga", 0.6656, 0.8334, 0.5875], ["Ga", 0.5079, 0.0075, 0.5901], ["Ga", 0.6654, 0.3331, 0.5871], ["Ga", 0.8291, 0.6679, 0.5885], ["Ga", 0.8327, 0.1696, 0.5867], ["N", 0.1651, 0.669, 0.5742], ["N", 0.3357, 0.0038, 0.5772], ["N", 0.1678, 0.1683, 0.5736], ["N", 0.3325, 0.5051, 0.5737], ["N", 0.4971, 0.8347, 0.5767], ["N", 0.5009, 0.3344, 0.5737], ["N", 0.6646, 0.6667, 0.5741], ["N", 0.8309, 0.0007, 0.5744], ["N", 0.6661, 0.1681, 0.5727], ["N", 0.8335, 0.5039, 0.5756], ["N", 0.9993, 0.836, 0.5758], ["N", 0.0023, 0.3364, 0.5748], ["Ga", 0.1667, 0.6658, 0.5333], ["Ga", 0.3356, 0.0023, 0.5343], ["Ga", 0.1673, 0.1674, 0.5335], ["Ga", 0.3331, 0.5008, 0.5336], ["Ga", 0.4993, 0.8335, 0.5348], ["Ga", 0.5004, 0.3334, 0.5335], ["Ga", 0.666, 0.6663, 0.5335], ["Ga", 0.8326, 0.0003, 0.5337], ["Ga", 0.6665, 0.1668, 0.5331], ["Ga", 0.8332, 0.5003, 0.5343], ["Ga", 0.9989, 0.8336, 0.5337], ["Ga", 0.0007, 0.3337, 0.534], ["N", 0.0, 0.5, 0.5204], ["N", 0.1667, 0.8333, 0.5204], ["N", 0.0, 0.0, 0.5204], ["N", 0.1667, 0.3333, 0.5204], ["N", 0.3333, 0.6667, 0.5204], ["N", 0.3333, 0.1667, 0.5204], ["N", 0.5, 0.5, 0.5204], ["N", 0.6667, 0.8333, 0.5204], ["N", 0.5, 0.0, 0.5204], ["N", 0.6667, 0.3333, 0.5204], ["N", 0.8333, 0.6667, 0.5204], ["N", 0.8333, 0.1667, 0.5204], ["Ga", 0.0, 0.5, 0.4794], ["Ga", 0.1667, 0.8333, 0.4794], ["Ga", 0.0, 0.0, 0.4794], ["Ga", 0.1667, 0.3333, 0.4794], ["Ga", 0.3333, 0.6667, 0.4794], ["Ga", 0.3333, 0.1667, 0.4794], ["Ga", 0.5, 0.5, 0.4794], ["Ga", 0.6667, 0.8333, 0.4794], ["Ga", 0.5, 0.0, 0.4794], ["Ga", 0.6667, 0.3333, 0.4794], ["Ga", 0.8333, 0.6667, 0.4794], ["Ga", 0.8333, 0.1667, 0.4794], ["N", 0.1667, 0.6667, 0.466], ["N", 0.3333, 1.0, 0.466], ["N", 0.1667, 0.1667, 0.466], ["N", 0.3333, 0.5, 0.466], ["N", 0.5, 0.8333, 0.466], ["N", 0.5, 0.3333, 0.466], ["N", 0.6667, 0.6667, 0.466], ["N", 0.8333, 1.0, 0.466], ["N", 0.6667, 0.1667, 0.466], ["N", 0.8333, 0.5, 0.466], ["N", 0.0, 0.8333, 0.466], ["N", 1.0, 0.3333, 0.466], ["Ga", 0.1667, 0.6667, 0.4249], ["Ga", 0.3333, 1.0, 0.4249], ["Ga", 0.1667, 0.1667, 0.4249], ["Ga", 0.3333, 0.5, 0.4249], ["Ga", 0.5, 0.8333, 0.4249], ["Ga", 0.5, 0.3333, 0.4249], ["Ga", 0.6667, 0.6667, 0.4249], ["Ga", 0.8333, 1.0, 0.4249], ["Ga", 0.6667, 0.1667, 0.4249], ["Ga", 0.8333, 0.5, 0.4249], ["Ga", 0.0, 0.8333, 0.4249], ["Ga", 1.0, 0.3333, 0.4249], ["N", 0.0, 0.5, 0.4115], ["N", 0.1667, 0.8333, 0.4115], ["N", 0.0, 0.0, 0.4115], ["N", 0.1667, 0.3333, 0.4115], ["N", 0.3333, 0.6667, 0.4115], ["N", 0.3333, 0.1667, 0.4115], ["N", 0.5, 0.5, 0.4115], ["N", 0.6667, 0.8333, 0.4115], ["N", 0.5, 0.0, 0.4115], ["N", 0.6667, 0.3333, 0.4115], ["N", 0.8333, 0.6667, 0.4115], ["N", 0.8333, 0.1667, 0.4115], ["Ga", 0.0, 0.5, 0.3705], ["Ga", 0.1667, 0.8333, 0.3705], ["Ga", 0.0, 0.0, 0.3705], ["Ga", 0.1667, 0.3333, 0.3705], ["Ga", 0.3333, 0.6667, 0.3705], ["Ga", 0.3333, 0.1667, 0.3705], ["Ga", 0.5, 0.5, 0.3705], ["Ga", 0.6667, 0.8333, 0.3705], ["Ga", 0.5, 0.0, 0.3705], ["Ga", 0.6667, 0.3333, 0.3705], ["Ga", 0.8333, 0.6667, 0.3705], ["Ga", 0.8333, 0.1667, 0.3705], ["N", 0.1667, 0.6667, 0.3571], ["N", 0.3333, 1.0, 0.3571], ["N", 0.1667, 0.1667, 0.3571], ["N", 0.3333, 0.5, 0.3571], ["N", 0.5, 0.8333, 0.3571], ["N", 0.5, 0.3333, 0.3571], ["N", 0.6667, 0.6667, 0.3571], ["N", 0.8333, 1.0, 0.3571], ["N", 0.6667, 0.1667, 0.3571], ["N", 0.8333, 0.5, 0.3571], ["N", 0.0, 0.8333, 0.3571], ["N", 1.0, 0.3333, 0.3571], ["H", 0.3333, 1.0, 0.3357], ["H", 0.1667, 0.1667, 0.3357], ["H", 0.3333, 0.5, 0.3357], ["H", 0.5, 0.8333, 0.3357], ["H", 0.6667, 0.6667, 0.3357], ["H", 0.6667, 0.1667, 0.3357], ["H", 0.8333, 0.5, 0.3357], ["H", 0.0, 0.8333, 0.3357], ["H", 1.0, 0.3333, 0.3357], ["Ga", 0.997, 0.4942, 0.0011], ["Ga", 0.1819, 0.8306, 0.9949], ["Ga", 0.9992, 0.9916, 0.9989], ["Ga", 0.1654, 0.3322, 0.0058], ["Ga", 0.3412, 0.674, 0.9966], ["Ga", 0.337, 0.1706, 0.0024], ["Ga", 0.5044, 0.5002, 0.0015], ["Ga", 0.67, 0.8319, 0.9997], ["Ga", 0.4838, 0.9898, 1.0], ["Ga", 0.6647, 0.3289, 0.0023], ["Ga", 0.8368, 0.6609, 0.9999], ["Ga", 0.8217, 0.1563, 0.9964], ["N", 0.1697, 0.6607, 0.0119], ["N", 0.3272, 0.004, 0.0154], ["N", 0.1633, 0.1635, 0.0128], ["N", 0.3344, 0.5009, 0.0125], ["N", 0.5042, 0.832, 0.0134], ["N", 0.5014, 0.3356, 0.0162], ["N", 0.6722, 0.6667, 0.0134], ["N", 0.836, 0.9975, 0.0124], ["N", 0.6578, 0.1575, 0.0131], ["N", 0.8319, 0.4938, 0.0151], ["N", 0.0081, 0.8288, 0.0116], ["N", 0.9939, 0.3246, 0.0125], ["Ga", 0.1681, 0.6674, 0.0532], ["Ga", 0.3324, 0.9999, 0.0549], ["Ga", 0.1659, 0.1642, 0.0547], ["Ga", 0.3351, 0.5024, 0.0544], ["Ga", 0.5007, 0.8333, 0.054], ["Ga", 0.5005, 0.3336, 0.0556], ["Ga", 0.6684, 0.6674, 0.0542], ["Ga", 0.8335, 0.9999, 0.0534], ["Ga", 0.6648, 0.1646, 0.0538], ["Ga", 0.8326, 0.4995, 0.055], ["Ga", 0.0027, 0.8325, 0.0529], ["Ga", 0.9969, 0.3317, 0.0544], ["N", 0.0, 0.5, 0.0679], ["N", 0.1667, 0.8333, 0.0679], ["N", 0.0, 0.0, 0.0679], ["N", 0.1667, 0.3333, 0.0679], ["N", 0.3333, 0.6667, 0.0679], ["N", 0.3333, 0.1667, 0.0679], ["N", 0.5, 0.5, 0.0679], ["N", 0.6667, 0.8333, 0.0679], ["N", 0.5, 0.0, 0.0679], ["N", 0.6667, 0.3333, 0.0679], ["N", 0.8333, 0.6667, 0.0679], ["N", 0.8333, 0.1667, 0.0679], ["Ga", 0.0, 0.5, 0.1089], ["Ga", 0.1667, 0.8333, 0.1089], ["Ga", 0.0, 0.0, 0.1089], ["Ga", 0.1667, 0.3333, 0.1089], ["Ga", 0.3333, 0.6667, 0.1089], ["Ga", 0.3333, 0.1667, 0.1089], ["Ga", 0.5, 0.5, 0.1089], ["Ga", 0.6667, 0.8333, 0.1089], ["Ga", 0.5, 0.0, 0.1089], ["Ga", 0.6667, 0.3333, 0.1089], ["Ga", 0.8333, 0.6667, 0.1089], ["Ga", 0.8333, 0.1667, 0.1089], ["N", 0.1667, 0.6667, 0.1223], ["N", 0.3333, 1.0, 0.1223], ["N", 0.1667, 0.1667, 0.1223], ["N", 0.3333, 0.5, 0.1223], ["N", 0.5, 0.8333, 0.1223], ["N", 0.5, 0.3333, 0.1223], ["N", 0.6667, 0.6667, 0.1223], ["N", 0.8333, 1.0, 0.1223], ["N", 0.6667, 0.1667, 0.1223], ["N", 0.8333, 0.5, 0.1223], ["N", 0.0, 0.8333, 0.1223], ["N", 1.0, 0.3333, 0.1223], ["Ga", 0.1667, 0.6667, 0.1634], ["Ga", 0.3333, 1.0, 0.1634], ["Ga", 0.1667, 0.1667, 0.1634], ["Ga", 0.3333, 0.5, 0.1634], ["Ga", 0.5, 0.8333, 0.1634], ["Ga", 0.5, 0.3333, 0.1634], ["Ga", 0.6667, 0.6667, 0.1634], ["Ga", 0.8333, 1.0, 0.1634], ["Ga", 0.6667, 0.1667, 0.1634], ["Ga", 0.8333, 0.5, 0.1634], ["Ga", 0.0, 0.8333, 0.1634], ["Ga", 1.0, 0.3333, 0.1634], ["N", 0.0, 0.5, 0.1768], ["N", 0.1667, 0.8333, 0.1768], ["N", 0.0, 0.0, 0.1768], ["N", 0.1667, 0.3333, 0.1768], ["N", 0.3333, 0.6667, 0.1768], ["N", 0.3333, 0.1667, 0.1768], ["N", 0.5, 0.5, 0.1768], ["N", 0.6667, 0.8333, 0.1768], ["N", 0.5, 0.0, 0.1768], ["N", 0.6667, 0.3333, 0.1768], ["N", 0.8333, 0.6667, 0.1768], ["N", 0.8333, 0.1667, 0.1768], ["Ga", 0.0, 0.5, 0.2178], ["Ga", 0.1667, 0.8333, 0.2178], ["Ga", 0.0, 0.0, 0.2178], ["Ga", 0.1667, 0.3333, 0.2178], ["Ga", 0.3333, 0.6667, 0.2178], ["Ga", 0.3333, 0.1667, 0.2178], ["Ga", 0.5, 0.5, 0.2178], ["Ga", 0.6667, 0.8333, 0.2178], ["Ga", 0.5, 0.0, 0.2178], ["Ga", 0.6667, 0.3333, 0.2178], ["Ga", 0.8333, 0.6667, 0.2178], ["Ga", 0.8333, 0.1667, 0.2178], ["N", 0.1667, 0.6667, 0.2313], ["N", 0.3333, 1.0, 0.2313], ["N", 0.1667, 0.1667, 0.2313], ["N", 0.3333, 0.5, 0.2313], ["N", 0.5, 0.8333, 0.2313], ["N", 0.5, 0.3333, 0.2313], ["N", 0.6667, 0.6667, 0.2313], ["N", 0.8333, 1.0, 0.2313], ["N", 0.6667, 0.1667, 0.2313], ["N", 0.8333, 0.5, 0.2313], ["N", 0.0, 0.8333, 0.2313], ["N", 1.0, 0.3333, 0.2313], ["H", 0.3333, 1.0, 0.2526], ["H", 0.1667, 0.1667, 0.2526], ["H", 0.3333, 0.5, 0.2526], ["H", 0.5, 0.8333, 0.2526], ["H", 0.6667, 0.6667, 0.2526], ["H", 0.6667, 0.1667, 0.2526], ["H", 0.8333, 0.5, 0.2526], ["H", 0.0, 0.8333, 0.2526], ["H", 1.0, 0.3333, 0.2526], ["O", 0.4769, 0.1024, 0.922], ["O", 0.2838, 0.6453, 0.6267], ["P", 0.4125, 0.9207, 0.8647], ["O", 0.9967, 0.6443, 0.7991], ["O", 0.008, 0.7347, 0.7064], ["P", 0.0486, 0.2917, 0.7889], ["P", 0.6615, 0.6427, 0.6996], ["O", 0.8427, 0.6225, 0.9627], ["O", 0.4213, 0.7312, 0.6847], ["O", 0.2231, 0.0186, 0.7274], ["P", 0.0371, 0.9594, 0.9319], ["O", 0.3366, 0.2096, 0.6265], ["O", 0.5901, 0.7196, 0.8647], ["O", 0.311, 0.9387, 0.8823], ["P", 0.3373, 0.3442, 0.6368], ["P", 0.5526, 0.6041, 0.889], ["Lu", 0.4817, 0.958, 0.7951], ["P", 0.7475, 0.7614, 0.6439], ["O", 0.3906, 0.6503, 0.9594], ["O", 0.4687, 0.4732, 0.624], ["O", 0.1561, 0.7515, 0.6512], ["O", 0.5066, 0.3415, 0.922], ["O", 0.1741, 0.5074, 0.8647], ["O", 0.543, 0.6804, 0.9164], ["O", 0.7942, 0.1288, 0.8268], ["O", 0.8518, 0.6067, 0.7478], ["Lu", 0.7587, 0.9526, 0.7402], ["O", 0.6473, 0.2055, 0.7993], ["P", 0.5266, 0.2312, 0.9013], ["O", 0.8793, 0.2135, 0.7252], ["O", 0.1939, 0.0939, 0.7756], ["O", 0.7722, 0.8263, 0.7677], ["O", 0.8157, 0.1947, 0.6238], ["O", 0.7525, 0.5709, 0.699], ["P", 0.4417, 0.8595, 0.7007], ["O", 0.9529, 0.1389, 0.6679], ["O", 0.2334, 0.6796, 0.9056], ["O", 0.6536, 0.7961, 0.9613], ["O", 0.1176, 0.3228, 0.7071], ["O", 0.998, 0.0427, 0.624], ["O", 0.6675, 0.3112, 0.625], ["P", 0.2384, 0.0009, 0.7579], ["O", 0.4641, 0.9982, 0.8374], ["P", 0.5236, 0.7532, 0.9433], ["Lu", 0.9255, 0.3242, 0.6854], ["Lu", 0.6836, 0.1086, 0.922], ["O", 0.7345, 0.7866, 0.7106], ["O", 0.3134, 0.7915, 0.7247], ["O", 0.3629, 0.2183, 0.9647], ["O", 0.7007, 0.67, 0.8227], ["O", 0.0722, 0.6671, 0.8668], ["P", 0.1519, 0.6155, 0.6443], ["O", 0.6833, 0.282, 0.9], ["O", 0.168, 0.6446, 0.7642], ["O", 0.1124, 0.0292, 0.6682], ["P", 0.8881, 0.5989, 0.7179], ["O", 0.5209, 0.4781, 0.9634], ["O", 0.6694, 0.8138, 0.6259], ["O", 0.0978, 0.3185, 0.7577], ["O", 0.5183, 0.8804, 0.9333], ["P", 0.9707, 0.0977, 0.8867], ["O", 0.9615, 0.475, 0.9634], ["O", 0.8395, 0.111, 0.8931], ["O", 0.396, 0.9481, 0.6848], ["O", 0.2606, 0.8109, 0.8049], ["P", 0.0228, 0.2258, 0.7301], ["O", 0.3381, 0.3577, 0.6677], ["Lu", 0.7153, 0.9665, 0.8558], ["P", 0.3143, 0.6931, 0.7493], ["O", 0.0076, 0.1353, 0.7941], ["O", 0.4505, 0.2246, 0.8758], ["O", 0.712, 0.0479, 0.7772], ["O", 0.55, 0.9562, 0.8809], ["O", 0.1221, 0.844, 0.7663], ["O", 0.3343, 0.7568, 0.8576], ["O", 0.0873, 0.2251, 0.8737], ["P", 0.1089, 0.0755, 0.8043], ["O", 0.3796, 0.0307, 0.7671], ["O", 0.9446, 0.8277, 0.9154], ["O", 0.0271, 0.0817, 0.9162], ["O", 0.6788, 0.5877, 0.8907], ["O", 0.9764, 0.9607, 0.9609], ["O", 0.5781, 0.9359, 0.7159], ["P", 0.1947, 0.6454, 0.8748], ["O", 0.1378, 0.52, 0.6691], ["O", 0.206, 0.1754, 0.8253], ["O", 0.5529, 0.0492, 0.6277], ["O", 0.0974, 0.7296, 0.9516], ["Lu", 0.2567, 0.3818, 0.8492], ["O", 0.6255, 0.3176, 0.9643], ["P", 0.6836, 0.1891, 0.6373], ["O", 0.6451, 0.6552, 0.6652], ["Lu", 0.3002, 0.8806, 0.927], ["O", 0.3037, 0.5652, 0.7365], ["O", 0.9134, 0.5548, 0.9184], ["O", 0.4143, 0.4812, 0.8829], ["Lu", 0.8478, 0.7242, 0.7875], ["O", 0.5173, 0.5417, 0.7088], ["O", 0.9086, 0.2942, 0.788], ["P", 0.5041, 0.3374, 0.9541], ["P", 0.1366, 0.7333, 0.7869], ["O", 0.4357, 0.7777, 0.768], ["O", 0.204, 0.3409, 0.6248], ["O", 0.9048, 0.4761, 0.7089], ["Lu", 0.3178, 0.5097, 0.6944], ["O", 0.1533, 0.3925, 0.8083], ["O", 0.7125, 0.2102, 0.6681], ["O", 0.0139, 0.9239, 0.8097], ["O", 0.7753, 0.1315, 0.9606], ["Lu", 0.1833, 0.9024, 0.6888], ["P", 0.7589, 0.1682, 0.7986], ["P", 0.5733, 0.6827, 0.8296], ["O", 0.9974, 0.0808, 0.7337], ["Lu", 0.9004, 0.6705, 0.8862], ["O", 0.3483, 0.8817, 0.9726], ["P", 0.9538, 0.596, 0.9485], ["P", 0.9911, 0.038, 0.6563], ["O", 0.8595, 0.881, 0.6619], ["O", 0.4362, 0.5533, 0.8255], ["O", 0.8164, 0.6956, 0.6266], ["O", 0.589, 0.823, 0.8208], ["O", 0.0171, 0.5219, 0.6263], ["O", 0.9081, 0.9651, 0.8687], ["O", 0.1859, 0.994, 0.9332]]}, "definitions": "The barrier for holes is the channel's valence edge less the insulator's, and that for electrons is the insulator's conduction edge less the channel's. By our own rule, the glass's valence edge passes over one filled level for every 20 anions, which in oxides usually puts it 0.2 to 0.7 eV under the highest, and with nitrogen can put it further. Its conduction edge passes over up to as many empty levels that are spread over fewer than ten atoms.", "run_times": ["r²SCAN and HSE06 on the channel's crystal (4 atoms): 11 s on 16 vCPUs (Intel Xeon).", "melt, quench and vibrations of the glass with PET-MAD, 6 runs (109 atoms): 2,898 to 3,067 s each on 4 vCPUs (AMD EPYC).", "r²SCAN relaxation of the glass in the DFT code, 6 runs (109 atoms): 310 to 985 s each on 16 vCPUs (Intel Xeon).", "levels of the glass in the DFT code, once with HSE06 and twice with dielectric-dependent PBE0, 6 runs (109 atoms): 480 to 812 s each on 16 vCPUs (Intel Xeon).", "melt and quench of the insulator on the channel with PET-MAD, 10 runs (292 atoms): 722 to 2,071 s each on 16 vCPUs (AMD EPYC, Intel Xeon).", "r²SCAN relaxation of the stack in the DFT code, 10 runs (382 atoms): 522 to 1,397 s each on 16 vCPUs (Intel Xeon)."]}